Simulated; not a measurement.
{"formula": "Hf2MnGa", "space_group": "P4/mmm", "property": "electric field gradients and quadrupole couplings", "method": {"name": "r²SCAN", "program": "dft", "known_error": "In our tests on 74 crystals, 83 quadrupole couplings of various elements lay typically 10% from the measured ones, and within 25% four times in five, though small ones can be far off."}, "notes": ["The gradients are for atoms at rest. Vzz is the tensor's principal value of largest size. A coupling is the size of eQVzz/h, for the isotope's tabulated quadrupole moment Q (Stone, IAEA, INDC(NDS)-0833, 2021).", "Spin–orbit coupling is left out, which can move the gradients at and beside Hf. In our tests it moved some heavy elements' by next to nothing, and Bi's in Bi₂Se₃ by over half."], "caution": "Some of these results are doubtful; see the notes after them.", "values": {"sites": {"Hf": {"Vzz_1e21_V_per_m2": 0.89, "asymmetry": 0.0, "isotope": "177Hf", "quadrupole_coupling_size_MHz": 72.2, "highest_NQR_line_MHz": 15.5}, "Mn": {"Vzz_1e21_V_per_m2": 2.96, "asymmetry": 0.0, "isotope": "55Mn", "quadrupole_coupling_size_MHz": 23.6, "highest_NQR_line_MHz": 7.08}, "Ga": {"Vzz_1e21_V_per_m2": -1.02, "asymmetry": 0.0, "Vzz_axis": "along c", "isotope": "69Ga", "quadrupole_coupling_size_MHz": 4.2, "highest_NQR_line_MHz": 2.1}}}, "structure": {"cell": {"a": 3.238, "c": 6.408}, "sites": [["Hf", "2g", 0, 0, 0.2343], ["Mn", "1c", 0.5, 0.5, 0], ["Ga", "1d", 0.5, 0.5, 0.5]], "relaxed_in": "r²SCAN", "starting_structure": "a calculated one from the Alexandria database"}, "ground_state": {"method": "r²SCAN", "program": "dft", "energy_above_hull_meV_per_atom": 115, "magnetic_order": "none"}, "notes_on_the_results": {"notes": ["By Löwdin's projections, Ga's p orbital along the axis of Vzz holds 0.92 electrons, and the two across it 0.83 each on average. These counts move charge from anions to cations, so they compare only between sites with like neighbours, and to about 0.03 electron. In our tests an imbalance of under 0.2 electron followed the gradient poorly.", "At Hf and Mn, a coarser mesh of k-points may change the gradient by up to a quarter, or by 0.04 × 10²¹ V/m² where it is small."]}, "run_times": {"this_property": ["r²SCAN single point with electric field gradients (4 atoms, 15,000 k-points): 22 s on 16 vCPUs (AMD EPYC).", "r²SCAN single point with electric field gradients (4 atoms, 5,776 k-points): 33 s on 4 vCPUs (AMD EPYC).", "r²SCAN single point (4 atoms, 3,150 k-points): 28 s on 4 vCPUs (AMD EPYC).", "Together these used 9.9 vCPU-minutes."]}}